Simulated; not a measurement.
{"formula": "Zr6IrP2", "space_group": "P-62m", "property": "relaxed structure and formation energy", "method": {"name": "r²SCAN", "program": "our DFT code", "known_error": "On compounds other than oxides and halides in our tests, it missed measured formation enthalpies by 0.06 eV per atom and volumes by 1.6% on average. Its competing phases and elements may have used any of our builds. Put on one zero, their energies agreed within 0.13 meV per atom in nine of ten, but about one magnetic run in fifty ended in another state."}, "notes": ["A learned potential took the relaxation's first steps, and DFT finished it. No distortion of lower symmetry was looked for, except any that an order of spins or orbitals brings, so the crystal may be unstable against one.", "The values with spin–orbit coupling rest on a further run, with no atom moved. All the others leave it out.", "The hull is built from a list of measured and predicted phases of these elements, in the same method. Most of those were relaxed by a learned potential and then loosely by DFT, which in a few left the potential's cell as it was.", "In our tests the cohesive energies of 22 transition metals missed by 0.4 eV per atom on average, and a compound carries its elements' errors in proportion.", "The states at the Fermi level are averaged over about 0.1 eV.", "A label such as Zr1 counts that element's sites, in the structure's order.", "The formation energy is relative to ω-Zr (lower in r²SCAN than its usual form), fcc Ir and black P (measured enthalpies usually start from red P or else from white P, which lies higher).", "Our list of phases has no other structure of this formula, so none was compared."], "structure": {"cell": {"a": 7.428, "c": 3.629}, "sites": [["Zr", "3f", 0.4171, 0, 0], ["Zr", "3g", 0.7395, 0, 0.5], ["Ir", "1a", 0, 0, 0], ["P", "2d", "1/3", "2/3", 0.5]], "relaxed_in": "r²SCAN", "before_relaxation": {"source": "a calculated one from the Open Quantum Materials Database", "space_group": "P-62m", "cell": {"a": 7.442, "c": 3.635}, "sites": [["Zr", "3f", 0.4172, 0, 0], ["Zr", "3g", 0.7379, 0, 0.5], ["Ir", "1a", 0, 0, 0], ["P", "2d", "1/3", "2/3", 0.5]]}}, "values": {"formation_energy_eV_per_atom": -0.985, "energy_above_hull_meV_per_atom": 67, "cohesive_energy_eV_per_atom": 6.32, "band_gap_eV": 0.0, "states_at_fermi_level_per_eV_per_atom": 0.93, "unenhanced_sommerfeld_coefficient_mJ_per_K2_per_mol_of_atoms": 2.18, "density_g_per_cm3": 7.68, "volume_Å3_per_atom": 19.27, "magnetic_order": "none", "formation_energy_with_spin_orbit_eV_per_atom": -0.987, "band_gap_with_spin_orbit_eV": 0.0, "states_at_fermi_level_with_spin_orbit_per_eV_per_atom": 0.9, "dimensions_of_bonding": 3, "is_polar": false, "nearest_neighbours_Å": {"Zr–Ir": 2.65, "Zr–P": 2.79}, "neighbours": {"Zr1": "4 P at 2.88 Å, 8 Zr (2 at 3.00, 4 at 3.26 and 2 at 3.63 Å) and 1 Ir at 3.10 Å", "Zr2": "2 Ir at 2.65 Å, 2 P at 2.79 Å and 10 Zr at 3.00 to 3.63 Å", "Ir": "9 Zr (6 at 2.65 and 3 at 3.10 Å)", "P": "9 Zr (3 at 2.79 and 6 at 2.88 Å)"}, "shortest_distances_of_other_pairs_Å": {"Ir–Ir": 3.63}, "lowest_mixture_of_other_formulas": [{"formula": "Zr7P4", "space_group": "C2/m", "share_of_atoms": 0.489, "formation_energy_eV_per_atom": -1.286, "structure_is_from": "the Materials Project"}, {"formula": "Zr2Ir", "space_group": "Pnma", "share_of_atoms": 0.333, "formation_energy_eV_per_atom": -0.765, "structure_is_from": "Alexandria"}, {"formula": "Zr3P", "space_group": "P4_2/n", "share_of_atoms": 0.178, "formation_energy_eV_per_atom": -0.944, "structure_is_from": "the Materials Project"}], "energy_above_that_mixture_meV_per_atom": 67}, "repeats": [{"of": "relaxation and ground state", "report": ["VASP relaxed Zr₆IrP₂ again in r²SCAN, from our DFT code's structure but with its own starting spins, with VASP's own PAW files and energies of the elements. Our DFT code's values are in brackets.", "It has space group P-62m, with a = 7.434 Å (7.428 Å), c = 3.622 Å (3.629 Å), and no atom shifted by more than 0.002 Å within the cell.", "Formation energy: −0.985 eV per atom (−0.985).", "Volume: 19.26 Å³ per atom (19.27).", "Gap: 0.00 eV (0.00)."], "run_times": {"this_calculation": ["The learned potential PET-OMat, finite-difference Hessian to precondition DFT's relaxation, 2 runs (9 atoms): 9 to 13 s each on 4 vCPUs (AMD EPYC)."]}}], "notes_on_the_results": {"notes": ["Through its 4 P, Zr1 shares edges with 8 Zr, and corners with 16 Zr (Zr–P–Zr 70 to 141°). Through its 2 P, Zr2 shares edges with 2 Zr, and corners with 12 Zr (Zr–P–Zr 70 to 141°). That count leaves out Ir.", "No lower state came from starting with parallel or opposed spins. The first, coarse run had moments, which died in the relaxation."]}, "run_times": {"relaxation_and_ground_state": ["The learned potential PET-MAD, first guess at the structure, which DFT may not use (9 atoms): 13 s on 4 vCPUs (AMD EPYC).", "Our DFT code, r²SCAN single point, 15 runs (9 atoms): from 8 s (250 k-points, light settings) to 31 s (250 k-points, spin-polarised, light settings) on 4 vCPUs (AMD EPYC), summing to 4.5 min.", "Our DFT code, r²SCAN single point, 3 runs (18 atoms, spin-polarised, light settings): from 12 s (5×5×5 k-mesh) to 27 s (180 k-points) on 16 vCPUs (AMD EPYC), summing to 52 s.", "Our DFT code, r²SCAN relaxation, 3 runs (9 atoms): from 12 s (686 k-points, 4 steps) to 15 s (250 k-points, spin-polarised, 6 steps) on 16 vCPUs (AMD EPYC), summing to 41 s.", "Our DFT code, r²SCAN single point with band energies (9 atoms, 297 k-points, bands at 132 k-points): 12 s on 16 vCPUs (AMD EPYC).", "Our DFT code, r²SCAN single point with density of states (9 atoms, 128 k-points, 1,024-point k-mesh for the density of states): 18 s on 4 vCPUs (AMD EPYC).", "Our DFT code, r²SCAN+SOC single point with density of states (9 atoms, 128 k-points, 1,024-point k-mesh for the density of states): 22 s on 16 vCPUs (AMD EPYC).", "Together these used 54 vCPU-minutes."]}}